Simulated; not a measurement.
{"formula": "BiScTe3", "space_group": "R3m", "property": "self-trapping of a carrier as a small polaron", "of": {"carrier": "hole"}, "method": {"name": "r²SCAN+rVV10 supercell at one k-point, searched from several distortions in PBEsol, with the carrier's self-interaction avoided by taking its energy from an orbital of the distorted, neutral cell and its forces from a run with a twentieth of it", "program": "VASP 6.6.1, with our DFT code for the permittivities", "known_error": "In 34 cases in oxides and halides, of which only three were free holes, it agreed with measurement on whether a carrier traps itself."}, "notes": ["A starting distortion around a single atom was calculated for Te and Bi, and for no other element.", "Only a few of the crystal's bonds and sites were distorted, so a trap elsewhere isn't ruled out.", "The values leave out spin–orbit coupling.", "The remaining notes are on the crystal's structure and ground state.", "Without spin–orbit coupling, the gap in r²SCAN+rVV10 of a compound of Pb, Bi or Po can be far wider than the real one, as it is in PbTe and Bi₂Te₃.", "With spin–orbit coupling a gap in r²SCAN+rVV10 is usually too narrow, so it needn't be nearer the real one than the gap without."], "structure": {"cell": {"a": 4.248, "c": 30.965}, "sites": [["Bi", "3a", 0, 0, 0], ["Sc", "3a", 0, 0, 0.2038], ["Te", "3a", 0, 0, 0.3895], ["Te", "3a", 0, 0, 0.5946], ["Te", "3a", 0, 0, 0.8221]], "relaxed_in": "r²SCAN+rVV10", "starting_structure": "a calculated one, made by putting other elements into a structure from the Materials Project or the Crystallography Open Database and relaxing it with the learned potential PET-OMat"}, "values": {"trapping_energy_eV": 0.0}, "ground_state": {"method": "r²SCAN+rVV10", "program": "our DFT code", "energy_above_hull_meV_per_atom": 23, "magnetic_order": "none"}, "notes_on_the_results": {"notes": ["The supercell has 50 atoms, and its images lie 11.2 Å apart. In that cell, at one mean-value k-point, away from Γ, VASP relaxed six starting distortions with PBEsol, in which none bound the hole, and then the likeliest of them with r²SCAN+rVV10. In r²SCAN+rVV10, at that k-point, the undistorted cell's highest filled orbital is 75% on Te, 18% on Bi and 7% on Sc, counting only what lies within spheres about the atoms.", "No self-trapped hole was found. From the likeliest starting structure it spread too far to count as localised in both functionals, even when the forces that it exerts on the atoms were artificially increased. So the trapping energy is given as 0. A large polaron, wider than the cell, isn't ruled out."]}, "run_times": {"this_property": ["Our DFT code, r²SCAN single point, 2 runs (5 atoms): 5 s (64 k-points) and 17 s (338 k-points) on 4 vCPUs (Intel Xeon).", "Our DFT code, r²SCAN single point with band energies, 4 runs (5 atoms, 64 k-points): from 5 s (bands at 19 k-points) to 8 s (bands at 49 k-points) on 4 vCPUs, summing to 26 s.", "Our DFT code, r²SCAN DFPT Γ-point phonons, permittivity and Born charges with their ground state (5 atoms, 169 k-points, further k-points of its own for the field's response): 38 s on 16 vCPUs (AMD EPYC)."]}}